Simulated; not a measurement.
{"formula": "Rb2UPuSe4", "space_group": "P2/m", "property": "Bader charges", "method": {"name": "r²SCAN+rVV10, with Bader's analysis of the density", "program": "our DFT code", "known_error": "In our tests on over 100 crystals, our DFT code's and VASP's mean charges of an element differed by 0.01 e in the median, and by about 0.3 e at most, in perchlorates, where our DFT code's match a calculation with all the electrons."}, "notes": ["A Bader charge is not an oxidation state: in a salt it's usually smaller, and in an alloy it also counts how the atoms share the space.", "Our own script averages the atoms' charges, and gives any maximum of the density on a bond between two like atoms of a non-metal or metalloid to those atoms.", "Electrons between the atoms, as in an electride, count as an atom's unless the density has a maximum there.", "The values leave out spin–orbit coupling.", "The remaining notes are on the crystal's structure and ground state.", "A partly filled 5f shell has several states in r²SCAN, and a calculation can end in one that is up to 0.1 eV per atom above the lowest, with another gap and another ranking of the magnetic orders.", "The ground state's moments on uranium and plutonium are the spins alone, without the orbital moments that spin–orbit coupling brings. The real moments on uranium and plutonium, and their order, may be quite different, or they may vanish.", "r²SCAN puts the filled 5f levels of uranium and plutonium too high and the empty ones too low, which can close a gap, and then makes its magnetic order unreliable.", "r²SCAN+rVV10 can give a metal moments that are too large, or that the real one lacks, and can choose the wrong order."], "structure": {"cell": {"a": 7.507, "b": 4.312, "c": 8.263, "beta": 107.63}, "sites": [["Rb", "1a", 0, 0, 0], ["Rb", "1e", 0.5, 0.5, 0], ["U", "1f", 0, 0.5, 0.5], ["Pu", "1g", 0.5, 0, 0.5], ["Se", "2m", 0.2312, 0, 0.7006], ["Se", "2n", 0.2652, 0.5, 0.2993]], "relaxed_in": "r²SCAN+rVV10", "starting_structure": "a calculated one from the Alexandria database"}, "values": {"mean_charges_e": {"Rb": 0.79, "U": 1.87, "Pu": 1.69, "Se": -1.28}, "mean_basin_volumes_Å3": {"Rb": 28.6, "U": 22.7, "Pu": 22.4, "Se": 38.1}}, "ground_state": {"method": "r²SCAN+rVV10", "program": "our DFT code", "energy_above_hull_meV_per_atom": 0, "magnetic_order": "ferromagnetic"}, "run_times": {"this_property": ["Our DFT code, r²SCAN+rVV10 single point with Bader charges (8 atoms, 360 k-points, spin-polarised): 20 min on 16 vCPUs (Intel Xeon)."]}}